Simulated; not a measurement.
{"formula": "Ti2Mn3Co", "space_group": "R-3m", "property": "relaxed structure and formation energy", "method": {"name": "r²SCAN", "program": "dft", "known_error": "On magnetic metals in our tests, it missed measured formation enthalpies by 0.08 eV per atom and volumes by 2% on average. Its competing phases and elements may have used any of our builds. Put on one zero, their energies agreed within 0.13 meV per atom in nine of ten, but about one magnetic run in fifty ended in another state."}, "notes": ["A learned potential took the relaxation's first steps, and DFT finished it. No distortion of lower symmetry was looked for, except any that an order of spins or orbitals brings, so the crystal may be unstable against one.", "In our tests the cohesive energies of 22 transition metals missed by 0.4 eV per atom on average, and a compound carries its elements' errors in proportion.", "The states at the Fermi level are averaged over about 0.1 eV.", "The formation energy is relative to ω-Ti (lower in r²SCAN than its usual form), antiferromagnetic δ-Mn (lower in r²SCAN than its usual form) and ferromagnetic fcc Co (lower in r²SCAN than its usual form).", "Our list of phases has no other structure of this formula, so none was compared.", "r²SCAN puts the magnetic metals Cr, Fe and Co too low in energy beside many of their compounds, so one that has been made can seem unstable, most of all where that element is among its competing phases. In our tests, the formation energies of CoSb, Co₂P, Zr₂Co, HfCo₂, FeGe, FeSi and Cr₃Si lay about 0.1 to 0.2 eV per atom above measured ones, but those of Pt's alloys with Cr or Fe (CrPt₃, FePt, FePt₃ and Fe₃Pt) lay about as far below.", "r²SCAN can give a metal moments that are too large, or that the real one lacks, and can choose the wrong order.", "r²SCAN's large moments on Mn made several metals' volumes over 5% too large in our tests."], "structure": {"cell": {"a": 5.04, "c": 11.57}, "sites": [["Ti", "6c", 0, 0, 0.3756], ["Mn", "9d", 0.5, 0, 0.5], ["Co", "3a", 0, 0, 0]], "relaxed_in": "r²SCAN", "before_relaxation": {"source": "a calculated one from the Alexandria database", "space_group": "R-3m", "cell": {"a": 4.662, "c": 12.014}, "sites": [["Ti", "6c", 0, 0, 0.377], ["Mn", "9d", 0.5, 0, 0.5], ["Co", "3a", 0, 0, 0]]}}, "values": {"formation_energy_eV_per_atom": -0.189, "energy_above_hull_meV_per_atom": 34, "cohesive_energy_eV_per_atom": 4.15, "band_gap_eV": 0.0, "states_at_fermi_level_per_eV_per_atom": 0.72, "unenhanced_sommerfeld_coefficient_mJ_per_K2_per_mol_of_atoms": 1.7, "density_g_per_cm3": 6.25, "volume_Å3_per_atom": 14.14, "magnetic_order": "ferrimagnetic", "kind_of_order_is_decided_in_this_method": true, "net_moment_μB_per_formula_unit": 7.31, "dimensions_of_bonding": 3, "is_polar": false, "nearest_neighbours_Å": {"Mn–Co": 2.42, "Ti–Mn": 2.82}, "neighbours": {"Ti": "9 Mn (3 at 2.82 and 6 at 2.90 Å), 4 Ti (1 at 2.88 and 3 at 3.07 Å) and 3 Co at 2.95 Å", "Mn": "2 Co at 2.42 Å, 4 Mn at 2.52 Å and 6 Ti (2 at 2.82 and 4 at 2.90 Å) [icosahedron]", "Co": "6 Mn at 2.42 Å and 6 Ti at 2.95 Å [icosahedron]"}, "lowest_mixture_of_other_formulas": [{"formula": "TiMn2", "space_group": "P6_3/mmc", "share_of_atoms": 0.667, "formation_energy_eV_per_atom": -0.134, "structure_is_from": "the Materials Project"}, {"formula": "Ti2MnCo3", "space_group": "P-3m1", "share_of_atoms": 0.333, "formation_energy_eV_per_atom": -0.4, "structure_is_by_analogy": true}], "energy_above_that_mixture_meV_per_atom": 34}, "notes_on_the_results": {"notes": ["The hull is built from a list of measured and predicted phases of these elements, in the same method. Most of those were relaxed by a learned potential and then loosely by DFT, which in a few left the potential's cell as it was. Where a further search of such a phase's structure and magnetic order ended lower and lowers the hull, that result counts.", "The relaxed crystal is itself among the listed phases, one from Alexandria."]}, "run_times": {"relaxation_and_ground_state": ["The learned potential PET-OMat, first guess at the structure, which DFT may not use (6 atoms): 11 s on 4 vCPUs (AMD EPYC).", "r²SCAN single point, 3 runs (6 atoms, spin-polarised): from 8 s (5×5×5 k-mesh) to 29 s (9×9×9 k-mesh, light settings) on 4 vCPUs (AMD EPYC), summing to 66 s.", "r²SCAN relaxation, 6 runs (6 atoms, 8×8×8 k-mesh, spin-polarised): from 7 s (2 steps) to 19 s (11 steps) on 16 vCPUs (AMD EPYC), summing to 84 s.", "r²SCAN single point, 18 runs (spin-polarised): from 9 s (6 atoms, 9×9×9 k-mesh, light settings) to 49 s (6 atoms, 8×8×8 k-mesh, light settings) on 4 vCPUs (AMD EPYC), summing to 5.5 min.", "r²SCAN single point, 4 runs (spin-polarised): from 8 s (6 atoms, 9×9×9 k-mesh, light settings) to 16 s (6 atoms, 1,100 k-points) on 16 vCPUs (AMD EPYC), summing to 51 s.", "r²SCAN single point with band energies (6 atoms, 10×10×10 k-mesh, bands at 278 k-points, spin-polarised): 12 s on 16 vCPUs (AMD EPYC).", "Together these used 66 vCPU-minutes."]}}